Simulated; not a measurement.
{"material": "A free film of θ (C2/m) Al2O3 with (010) faces, 12 layers of cations thick, at its crystal's own lattice, bare", "series": ["A free film of θ (C2/m) Al2O3 with (010) faces, at its crystal's own lattice, bare. What changes is the thickness."], "method": "Plane-wave PAW DFT in VASP 6.6.1, with static nuclei and a 600 eV cutoff, on a neutral periodic film of Al48O72 with 14 Å of vacuum and a dipole correction. It was cut from the crystal's r²SCAN+rVV10 structure (indexed on a cell of 11.771, 2.904 and 5.610 Å at 90.0°, 104.0° and 90.0°), with a face of 5.610 × 11.747 Å at 76.4°. Energies are on a 2×1 k-mesh that is shifted off Γ. Levels are on a 2×2 one with Γ, which can miss a band's edge, and so are HSE06's energies, as differences from r²SCAN+rVV10's. One-shot HSE06 is HSE06's energy and levels on r²SCAN+rVV10's orbitals, without self-consistency. There is no vibrational energy, substrate or electrode. The learned potential PET-MAD, with an electrostatic term of ours, relaxed 2012 arrangements of a face on 4 cuts of the crystal, with the inside held, and then 82 whole films. It also relaxed 16 starts made from the forms that like films take at another thickness or strain, in a smaller cell or in a like compound. This film comes from such a start. With steps from PET-MAD, r²SCAN+rVV10 relaxed 11 structures, and this is the lowest that keeps the phase. The others ended +0.22, +0.42, +0.47, +0.53, +1.16, +1.21, +1.32, +2.01, +2.20 and +2.33 eV from it. No larger cell was searched, and no other phase unless this film or a like one fell into it. Every atom was free, with no symmetry. The other functionals' values are single points on that structure and on its crystal's. By our own marks, a film keeps its phase if at most a twentieth of its middle layers' bonds break, as few are new, and as vectors they lie within 0.35 Å of the crystal's on average. A bond that moves by over 1.2 Å counts as broken.", "known_errors": ["r²SCAN+rVV10's bare surface energies, as means over Wulff shapes, against 17 measured on oxides, nearly all by calorimetry on powders: 28% off on average (our mark is 25%), and 7 are too large in size; the changes between them are 79% off (mark 50%), and 37 of 49 go the right way. This missed our marks. The measurements disagree too: monoclinic ZrO2 has 3.45 J/m² by its heat of solution (Radha et al., 2009), and 1.93 by that of adsorbing water (Drazin and Castro, 2015).", "r²SCAN+rVV10's shifts of the outer atoms, against 18 from diffraction on TiO2, Al2O3, MgO and ZnO: 64% off on average (our mark is 40%), and 12 are too large in size; 16 of 18 have the right sign. This missed our marks.", "The crystals' ionisation energies in HSE06, one-shot or self-consistent, against 9 from photoemission on oxides and GaN: 7% off on average (our mark is 10%), and 3 are too large in size; the changes between them are 71% off (mark 50%), and 24 of 27 go the right way. This missed our marks.", "A search with twice the effort, from another seed, found a lower form, by over 0.02 J/m², in 0 of 40 bare films that keep their phase. The largest gain was 0.00 J/m², or 0% of their mean surface energy.", "The records give the forms so found, but a film with no such start may have missed as much.", "In PBEsol, Quantum ESPRESSO's energies for each area differ from VASP's by 1.1% on average, in 82 of our bare films.", "On average over the 27 of our bare Al2O3 films that had both, one-shot HSE06 differs from self-consistent HSE06 by 0.2% in the energy for each area, +0.06 eV (+0.8%) in the ionisation energy and -0.01 eV (-0.2%) in the gap."], "thickness_at_the_crystal's_density_nm": 1.74, "r²SCAN+rVV10_phase": "Of the 120 bonds that its middle has as cut, it has broken 0, and it has made 0 new. As vectors they lie 0.02 Å from the crystal's. The coordination there is 4.9. So it keeps its phase.", "energies": {"about": "The film's energy over that of its crystal, for the area of its two faces, so it's their mean.", "surface_energy_J_per_m2": {"r²SCAN+rVV10": 2.143, "r²SCAN": 1.908, "PBEsol": 1.769, "LDA": 2.01, "one-shot HSE06": 1.718, "spread_as_percent_of_the_main_value": 20}, "the_compound's_usual_phase": "α (corundum, R-3c)", "the_film's_energy_over_that_phase's_crystal_meV_per_cation": {"r²SCAN+rVV10": 434.0, "r²SCAN": 372.5, "PBEsol": 389.4, "LDA": 462.7, "one-shot HSE06": 331.3}, "its_own_crystal's_part_of_that_meV_per_cation": {"r²SCAN+rVV10": 76.9, "r²SCAN": 54.6, "PBEsol": 94.7, "LDA": 127.8, "one-shot HSE06": 45.1}}, "r²SCAN+rVV10_stress": {"about": "The film's stress beyond its crystal's, as the mean of its two faces. It's positive where a face would shrink, and x is along the cell's first axis.", "surface_stress_N_per_m": {"xx": -0.4, "yy": 3.41, "xy": 0.56}}, "levels_eV": {"the_top's_vacuum_over_the_bottom's": {"r²SCAN+rVV10": 0.0, "r²SCAN": 0.0, "PBEsol": 0.0, "LDA": 0.0}, "about_the_edges": "Against the vacuum beside each face. The film's own edges are its last filled and first empty levels, wherever in the film they lie. The crystal's edges are those of the bulk, placed by the mean potential at the middle layers' cations, so they leave out surface states and confinement.", "the_film's_own_edges": {"r²SCAN+rVV10": {"top": {"ionisation_energy": 7.29, "electron_affinity": 3.54}, "bottom": {"ionisation_energy": 7.29, "electron_affinity": 3.54}, "gap": 3.75}, "one-shot HSE06": {"top": {"ionisation_energy": 8.13, "electron_affinity": 3.36}, "bottom": {"ionisation_energy": 8.13, "electron_affinity": 3.35}, "gap": 4.77}}, "the_crystal's_edges": {"r²SCAN+rVV10": {"top": {"ionisation_energy": 8.49, "electron_affinity": 2.93}, "bottom": {"ionisation_energy": 8.49, "electron_affinity": 2.93}, "gap": 5.56}, "one-shot HSE06": {"top": {"ionisation_energy": 9.34, "electron_affinity": 2.77}, "bottom": {"ionisation_energy": 9.33, "electron_affinity": 2.77}, "gap": 6.57}}}, "r²SCAN+rVV10_structure": {"about": "Coordinations are Hoppe's effective ones, with their weighted bond lengths. An anion's charge is Bader's, with its hydrogens'. A face's anions are those down to 1.2 Å under its outer layer of cations.", "space_group_within_0.05_A": "P2/c", "its_cut_leaves_two_like_faces": true, "the_crystal": {"coordination": 4.9, "bond_A": 1.85, "bader_charge_e": 2.5, "anions": ["4 O on 3 cations at 1.81 Å, -1.66 e", "2 O on 4 cations at 1.93 Å, -1.68 e"]}, "layers_of_cations_from_the_top": {"coordination": [4.2, 4.5, 4.8, 4.9, 4.9, 4.9, 4.9, 4.9, 4.9, 4.8, 4.5, 4.2], "bond_A": [1.833, 1.812, 1.849, 1.85, 1.849, 1.849, 1.849, 1.849, 1.85, 1.849, 1.812, 1.833], "bader_charge_e": [2.49, 2.49, 2.51, 2.5, 2.5, 2.5, 2.5, 2.5, 2.5, 2.51, 2.49, 2.49]}, "spacings_between_them_A": [1.653, 1.403, 1.476, 1.441, 1.457, 1.447, 1.457, 1.441, 1.476, 1.403, 1.653], "their_changes_from_the_crystal's_percent": [13.9, -3.4, 1.7, -0.8, 0.4, -0.3, 0.4, -0.8, 1.7, -3.4, 13.9], "each_face's_anions_and_any_foreign_ones_inside": {"top": ["2 O on 2 cations at 1.75 Å, -1.62 e", "4 O on 3 cations at 1.85 Å, -1.66 e"], "bottom": ["2 O on 2 cations at 1.75 Å, -1.62 e", "4 O on 3 cations at 1.85 Å, -1.66 e"]}, "cell_A": [[5.61, 0.0, 0.0], [2.755, 11.42, 0.0], [0.0, 0.0, 32.7]], "fractional_positions": {"O": "0.5357 0.3713 0.7863; 0.4628 0.6708 0.7862; 0.3694 0.1758 0.7419; 0.6305 0.8659 0.7419; 0.7452 0.5326 0.7416; 0.2543 0.5093 0.7415; 0.1091 0.3405 0.7015; 0.8906 0.7012 0.7015; 0.2551 0.0202 0.7000; 0.7447 0.0216 0.7000; 0.5760 0.3467 0.6977; 0.4238 0.6951 0.6977; 0.7617 0.5157 0.6565; 0.2380 0.5260 0.6565; 0.9551 0.1815 0.6548; 0.0446 0.8602 0.6548; 0.4010 0.1942 0.6535; 0.5988 0.8475 0.6535; 0.2607 0.0148 0.6115; 0.7391 0.0269 0.6115; 0.1101 0.3477 0.6112; 0.8897 0.6940 0.6112; 0.5552 0.3605 0.6104; 0.4446 0.6811 0.6104; 0.7630 0.5157 0.5669; 0.2367 0.5259 0.5669; 0.3936 0.1940 0.5663; 0.0511 0.8595 0.5663; 0.9486 0.1821 0.5663; 0.6061 0.8477 0.5663; 0.5523 0.3597 0.5222; 0.4474 0.6820 0.5222; 0.8925 0.6940 0.5222; 0.1072 0.3475 0.5222; 0.7380 0.0259 0.5222; 0.2618 0.0158 0.5222; 0.7618 0.5157 0.4778; 0.2380 0.5258 0.4778; 0.3925 0.1940 0.4777; 0.6072 0.8475 0.4777; 0.0523 0.8596 0.4777; 0.9474 0.1819 0.4777; 0.5512 0.3595 0.4337; 0.8936 0.6940 0.4337; 0.4487 0.6821 0.4337; 0.1062 0.3476 0.4337; 0.2631 0.0157 0.4331; 0.7367 0.0259 0.4331; 0.9446 0.1811 0.3895; 0.0553 0.8605 0.3895; 0.6102 0.8476 0.3887; 0.3897 0.1939 0.3887; 0.7608 0.5148 0.3885; 0.2392 0.5268 0.3885; 0.0989 0.3474 0.3465; 0.9010 0.6942 0.3465; 0.5447 0.3601 0.3451; 0.4552 0.6815 0.3451; 0.2618 0.0156 0.3434; 0.7381 0.0260 0.3434; 0.9239 0.1950 0.3022; 0.0761 0.8466 0.3022; 0.2447 0.5215 0.2999; 0.7552 0.5201 0.2999; 0.3907 0.2012 0.2985; 0.6093 0.8404 0.2984; 0.7545 0.0092 0.2584; 0.2454 0.0325 0.2584; 0.1306 0.3659 0.2580; 0.8694 0.6757 0.2580; 0.9632 0.1707 0.2137; 0.0366 0.8710 0.2137", "Al": "0.4994 0.5210 0.7767; 0.3800 0.3412 0.7430; 0.6195 0.7007 0.7430; 0.4999 0.0209 0.7347; 0.8005 0.4315 0.7028; 0.1992 0.6104 0.7027; 0.1808 0.1807 0.6948; 0.8189 0.8610 0.6948; 0.2865 0.9294 0.6567; 0.7132 0.1123 0.6567; 0.3508 0.3648 0.6551; 0.6491 0.6769 0.6550; 0.7979 0.4309 0.6118; 0.2018 0.6108 0.6118; 0.1636 0.1782 0.6097; 0.8361 0.8634 0.6097; 0.2936 0.9302 0.5667; 0.7061 0.1114 0.5667; 0.3414 0.3634 0.5666; 0.6583 0.6782 0.5666; 0.7949 0.4302 0.5224; 0.2047 0.6114 0.5224; 0.8401 0.8629 0.5218; 0.1596 0.1787 0.5218; 0.6596 0.6787 0.4781; 0.3401 0.3629 0.4781; 0.2949 0.9302 0.4776; 0.7048 0.1114 0.4776; 0.1584 0.1782 0.4334; 0.8414 0.8634 0.4334; 0.7937 0.4302 0.4332; 0.2061 0.6114 0.4332; 0.3362 0.3634 0.3903; 0.6637 0.6782 0.3903; 0.2980 0.9308 0.3882; 0.7019 0.1107 0.3882; 0.1492 0.1768 0.3449; 0.8509 0.8648 0.3449; 0.2133 0.6122 0.3432; 0.7866 0.4294 0.3432; 0.3190 0.3609 0.3052; 0.6809 0.6807 0.3052; 0.6993 0.1103 0.2972; 0.3007 0.9314 0.2971; 0.0000 0.5208 0.2653; 0.1196 0.2006 0.2569; 0.8802 0.8410 0.2569; 0.9999 0.0208 0.2233"}}, "run_times": ["a crystal's r²SCAN+rVV10 relaxation in VASP, with steps from PET-MAD (10 atoms): 394 s on 16 vCPUs (Intel Xeon).", "a search of the faces with the learned potential PET-MAD, 5 runs (120 atoms): 340 to 1,407 s each on 16 vCPUs (AMD EPYC).", "a film's r²SCAN+rVV10 relaxation in VASP, with steps from PET-MAD, 11 runs (120 atoms): 901 to 1,867 s each on 32 vCPUs (AMD EPYC, Intel Xeon).", "relaxations with the learned potential PET-MAD, 4 runs (120 atoms): 61 to 81 s each on 8 vCPUs (AMD EPYC, Intel Xeon).", "a film's single points in VASP, in r²SCAN+rVV10, r²SCAN, PBEsol and the LDA, with Bader's charges by critic2 (120 atoms): 1,756 s on 32 vCPUs (AMD EPYC).", "a film's one-shot HSE06 single point in VASP, after one in r²SCAN+rVV10 (120 atoms): 1,694 s on 32 vCPUs (Intel Xeon).", "a crystal's single points in VASP, in r²SCAN+rVV10, r²SCAN, PBEsol and the LDA, with Bader's charges by critic2, 2 runs (10 atoms): 185 to 403 s each on 8 vCPUs (AMD EPYC).", "a crystal's one-shot HSE06 single point in VASP, after one in r²SCAN+rVV10, 3 runs (10 atoms): 99 to 435 s each on 8 vCPUs (AMD EPYC).", "a crystal's single points in VASP, in r²SCAN+rVV10, r²SCAN, PBEsol and the LDA, with Bader's charges by critic2 (10 atoms): 132 s on 16 vCPUs (AMD EPYC).", "a crystal's r²SCAN+rVV10 relaxation in VASP, with steps from PET-MAD (10 atoms): 409 s on 8 vCPUs (AMD EPYC)."]}